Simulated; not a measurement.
{"formula": "TlBe2(BO3)F2", "space_group": "R32", "property": "phonon spectrum", "method": {"name": "harmonic phonons by finite displacements in r²SCAN", "program": "The DFT code for the forces and phonopy 4.13 for the interpolation, with our own scripts for the force constants and sums", "known_error": "In our tests of r²SCAN on insulators without moments, the highest optical frequency at Γ, without any longitudinal shift, was typically 1.3% from the measured one (91 crystals) and the entropy at 298 K 1.2% (62), with nine in ten within about 6 and 4%, but one soft polar mode was 30% too low."}, "notes": ["The force constants are from frozen waves at 8 distinct wavevectors, on a superlattice that is at least 16 Å across.", "The LO–TO splitting is from Born charges and ε∞ found by perturbation theory with r²SCAN.", "The optical frequencies at Γ are without the shift of the longitudinal modes.", "The sums over the modes are given whether or not the crystal survives to each temperature, and leave out anharmonicity and thermal expansion.", "An instability between the calculated wavevectors could be missed, as could a weak one to a uniform strain.", "The Debye temperature is that of a Debye spectrum with the same mean frequency, and can lie far from the usual one, which rests on the sound waves.", "The dispersion's lines are in the reciprocal axes of the conventional cell, and run from Γ up to the wave that doubles the primitive cell. A point with * is interpolated, which is least sure for the lowest branches, and can make a real mode imaginary. At ζ = 0 the longitudinal modes have their shift for that direction.", "Wavevectors q are in the reciprocal axes of the conventional cell.", "The vibrations are calculated without spin–orbit coupling, which can shift them with such heavy atoms.", "The remaining notes are on the crystal's structure and ground state.", "The gap in r²SCAN is typically 20 to 30% too narrow, by our tests.", "With spin–orbit coupling a gap in r²SCAN is usually too narrow, so it needn't be nearer the real one than the gap without."], "values": {"has_imaginary_modes": false, "highest_frequency_cm-1": 1412, "optical_frequencies_at_gamma_cm-1": [49, 49, 72, 109, 109, 206, 206, 344, 349, 349, 398, 593, 658, 658, 717, 751, 751, 798, 798, 829, 860, 991, 1306, 1306], "highest_longitudinal_frequency_at_gamma_cm-1": 1384, "frequencies_at_zone_boundary_cm-1": {"q = (0, 1/2, 1)": [26, 36, 57, 73, 90, 115, 175, 232, 241, 281, 336, 357, 409, 445, 486, 519, 638, 693, 757, 765, 801, 824, 830, 885, 1059, 1347, 1403], "q = (0, 0, 3/2)": [30, 30, 54, 54, 59, 79, 110, 110, 198, 198, 344, 351, 351, 400, 595, 658, 658, 718, 751, 751, 798, 798, 858, 950, 991, 1306, 1306], "q = (1/2, 0, 1/2)": [33, 36, 59, 80, 82, 124, 191, 202, 252, 277, 336, 358, 412, 442, 486, 519, 637, 695, 757, 765, 807, 810, 831, 884, 1058, 1347, 1412]}, "dispersion_cm-1": {"(ζ, 0, 0)": {"ζ = 0": [0, 0, 0, 49, 67, 72, 109, 128, 206, 213, 344, 349, 360, 398, 593, 658, 659, 717, 751, 788, 798, 829, 860, 865, 991, 1306, 1384], "ζ = 3/4": [26, 32, 45, 66, 106, 115, 161, 187, 227, 271, 298, 335, 403, 417, 507, 584, 671, 715, 760, 765, 798, 815, 854, 885, 1026, 1325, 1381], "ζ = 3/2": [26, 36, 57, 73, 90, 115, 175, 232, 241, 281, 336, 357, 409, 445, 486, 519, 638, 693, 757, 765, 801, 824, 830, 885, 1059, 1347, 1403]}, "(ζ, ζ, 0)": {"ζ = 0": [0, 0, 0, 49, 67, 72, 109, 128, 206, 213, 344, 349, 360, 398, 593, 658, 659, 717, 751, 788, 798, 829, 860, 865, 991, 1306, 1384], "ζ = 1/3*": [32, 51, 53, 69, 90, 124, 184, 220, 245, 246, 367, 369, 391, 431, 433, 619, 620, 686, 760, 767, 805, 805, 842, 843, 1070, 1382, 1385], "ζ = 1/2": [26, 36, 57, 73, 90, 115, 175, 232, 241, 281, 336, 357, 409, 445, 486, 519, 638, 693, 757, 765, 801, 824, 830, 885, 1059, 1347, 1403]}, "(0, 0, ζ)": {"ζ = 0": [0, 0, 0, 49, 49, 101, 109, 109, 206, 206, 344, 349, 349, 398, 595, 658, 658, 719, 751, 751, 798, 798, 860, 948, 991, 1306, 1306], "ζ = 3/4*": [21, 23, 38, 48, 55, 92, 97, 124, 192, 210, 344, 349, 351, 398, 595, 658, 658, 719, 750, 752, 798, 799, 859, 949, 991, 1306, 1306], "ζ = 3/2": [30, 30, 54, 54, 59, 79, 110, 110, 198, 198, 344, 351, 351, 400, 595, 658, 658, 718, 751, 751, 798, 798, 858, 950, 991, 1306, 1306]}}, "density_of_states": {"bin_width_cm-1": 100, "percent_of_modes": [18, 10, 10, 8, 9, 4, 6, 10, 14, 0, 4, 0, 0, 6, 1]}, "mean_frequency_cm-1": 512, "mean_frequency_by_element_cm-1": {"Tl": 44, "Be": 699, "B": 936, "O": 572, "F": 258}, "debye_temperature_of_the_mean_frequency_K": 982, "widest_gap_cm-1": 236, "branch_groups": [{"branches": 10, "range_cm-1": [0, 284], "kinetic_energy_percent": {"F": 42, "Tl": 30, "O": 21}}, {"branches": 7, "range_cm-1": [296, 672], "kinetic_energy_percent": {"O": 49, "Be": 22, "F": 21}}, {"branches": 1, "range_cm-1": [686, 720], "kinetic_energy_percent": {"B": 40, "Be": 32, "O": 22}}, {"branches": 2, "range_cm-1": [750, 789], "kinetic_energy_percent": {"Be": 60, "O": 29, "B": 11}}, {"branches": 4, "range_cm-1": [796, 950], "kinetic_energy_percent": {"Be": 57, "O": 34}}, {"branches": 1, "range_cm-1": [991, 1070], "kinetic_energy_percent": {"O": 78, "Be": 21}}, {"branches": 2, "range_cm-1": [1306, 1412], "kinetic_energy_percent": {"B": 72, "O": 26}}], "zero_point_energy_meV_per_atom": 95.2, "vibrational_free_energy_meV_per_atom": {"50 K": 95, "100 K": 92, "200 K": 80, "298 K": 63, "600 K": -21, "1000 K": -182}, "vibrational_entropy_J_per_K_mol_atoms": {"50 K": 3.5, "100 K": 7.6, "200 K": 14.2, "298 K": 19.7, "600 K": 32.7, "1000 K": 44.2}, "isochoric_heat_capacity_J_per_K_mol_atoms": {"50 K": 4.4, "100 K": 7.4, "200 K": 12.1, "298 K": 15.6, "600 K": 21.2, "1000 K": 23.4}, "isochoric_specific_heat_at_298_K_J_per_g_K": 0.441, "mean_on_site_force_constant_N_per_m": {"Tl": 29, "Be": 284, "B": 682, "O": 421, "F": 114}, "rms_displacement_along_one_axis_at_298_K_Å": {"Tl": 0.155, "Be": 0.1, "B": 0.094, "O": 0.112, "F": 0.158}, "rms_displacement_along_one_axis_at_0_K_Å": {"Tl": 0.046, "Be": 0.061, "B": 0.054, "O": 0.059, "F": 0.075}, "rms_displacement_by_axis_at_298_K_Å": {"Tl": {"c": 0.168, "perpendicular to c": 0.148}, "Be": {"c": 0.133, "perpendicular to c": 0.078}, "B": {"c": 0.136, "perpendicular to c": 0.063}, "O": {"c": 0.172, "perpendicular to c": 0.064}, "F": {"c": 0.132, "perpendicular to c": 0.169}}}, "structure": {"cell": {"a": 4.439, "c": 19.669}, "sites": [["Tl", "3a", 0, 0, 0], ["Be", "6c", 0, 0, 0.195], ["B", "3b", 0, 0, 0.5], ["O", "9e", 0.3088, 0, 0.5], ["F", "6c", 0, 0, 0.273]], "relaxed_in": "r²SCAN", "starting_structure": "a measured one from the Crystallography Open Database"}, "ground_state": {"method": "r²SCAN", "program": "dft", "energy_above_hull_meV_per_atom": 0, "magnetic_order": "none"}, "notes_on_the_results": {"notes": ["The zone's boundary is listed only where a wave doubles the cell. The softest mode there has 78% of its kinetic energy on Tl and 14% on F, and moves the atoms mostly along c."]}, "run_times": {"this_property": ["r²SCAN single point, 47 runs: from 9 s (9 atoms, 128 k-points) to 27 s (18 atoms, 64 k-points) on 4 vCPUs (AMD EPYC), summing to 16 min.", "r²SCAN single point, 57 runs (36 atoms, 32 k-points): 11 to 21 s each on 16 vCPUs (AMD EPYC), summing to 14 min.", "r²SCAN DFPT permittivity and Born charges with their ground state (9 atoms, 108 k-points, further k-points of its own for the field's response): 20 s on 4 vCPUs (AMD EPYC).", "phonopy, phonon spectrum and thermal properties from given force constants (9 atoms): 5 s on 4 vCPUs (AMD EPYC).", "phonopy, phonon density of states from given force constants (9 atoms): 3 s on 4 vCPUs (Intel Xeon).", "phonopy, phonon dispersion from given force constants (9 atoms): 3 s on 4 vCPUs (AMD EPYC).", "Together these used 4.9 vCPU-hours."]}}